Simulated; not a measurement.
{"formula": "C16H13Cl2P", "space_group": "P-1", "property": "orbital make-up of the electronic states", "method": {"name": "r²SCAN+rVV10, with Löwdin's projections of the states", "program": "our DFT code", "known_error": "In our tests on 61 crystals, our DFT code and VASP agreed within 0.05 eV on a centre and 1 point on a share nine times in ten, but another choice of orbitals often changes a share by 10 to 60% of itself, and typically moves a centre by 0.1 eV, or by 0.3 for an early metal's d and 0.7 for a metal's p."}, "notes": ["Our DFT code projects the states on free atoms' orbitals, made orthogonal by Löwdin's method, and our own script averages over energy, so counts and shares are approximate.", "A shell's centre is the mean energy of the middle 80% of its filled states, over all its element's atoms, and its marks are the means around their 10% and 90% points. Its count includes its share of the bonds, so a formally empty shell has one too.", "Energies are from the valence-band top, and states are counted down to −12 eV, or −17 for C 2p, P 3p and Cl 3p. A shell may have gaps between its marks, so its centre is a mean and needn't be a level. Weight in a distant band can pull a mark far out, and the centre too.", "The shares of the highest filled and the lowest empty state are means over any states that are degenerate with them. Those within 0.3 eV can differ, since a flatter band nearby can outweigh that state.", "The rest of the states lies in shells that aren't named, such as most elements' outer s, or in no orbital, as between the atoms.", "The remaining notes are on the crystal's structure and ground state.", "In a crystal of molecules, the gap in r²SCAN+rVV10 was typically 35 to 45% narrower than by G₀W₀ in our tests."], "values": {"filled_shells": {"C 2p": {"electrons_per_atom": 3.1, "centre_eV": null, "lower_mark_eV": null, "upper_mark_eV": -1.3}, "H 1s": {"electrons_per_atom": 0.7, "centre_eV": -5.47, "lower_mark_eV": -9.4, "upper_mark_eV": -3.3}, "P 3p": {"electrons_per_atom": 2.6, "centre_eV": null, "lower_mark_eV": null, "upper_mark_eV": -0.9}, "Cl 3p": {"electrons_per_atom": 5.3, "centre_eV": -3.61, "lower_mark_eV": -6.4, "upper_mark_eV": -2.0}}, "shares_within_0.3_eV_of_the_valence_band_top_percent": {"C 2p": 96, "Cl 3p": 2, "P 3p": 1, "the rest": 1}, "shares_within_0.3_eV_of_the_conduction_band_bottom_percent": {"C 2p": 72, "P 3p": 13, "Cl 3p": 7, "H 1s": 2, "the rest": 6}, "shares_of_the_highest_filled_state_percent": {"C 2p": 97, "Cl 3p": 2, "the rest": 1}, "shares_of_the_lowest_empty_state_percent": {"C 2p": 71, "P 3p": 14, "Cl 3p": 8, "H 1s": 2, "the rest": 6}}, "structure": {"cell": {"a": 7.333, "b": 8.148, "c": 11.912, "alpha": 83.66, "beta": 84.9, "gamma": 85.86}, "sites": [["C", "2i", -0.0212, 0.3826, 0.1907], ["C", "2i", -0.0015, 0.0416, 0.1851], ["C", "2i", 0.0829, 0.8899, 0.7179], ["C", "2i", 0.0928, 0.7175, 0.7165], ["C", "2i", 0.0601, 0.3134, 0.0952], ["C", "2i", 0.0694, 0.1427, 0.0926], ["C", "2i", 0.1533, -0.0043, 0.6246], ["C", "2i", 0.2109, 0.0924, 0.547], ["C", "2i", 0.2514, 0.3771, 0.4657], ["C", "2i", 0.2768, 0.2065, 0.4575], ["C", "2i", 0.2803, 0.6723, 0.3978], ["C", "2i", 0.3157, 0.4928, 0.3794], ["C", "2i", 0.3652, 0.1517, 0.3581], ["C", "2i", 0.4082, 0.4349, 0.2806], ["C", "2i", 0.4288, 0.263, 0.2691], ["C", "2i", 0.4878, 0.804, 0.8377], ["H", "2i", -0.0272, 0.5154, 0.1931], ["H", "2i", 0.0049, 0.9086, 0.1841], ["H", "2i", 0.1574, 0.664, 0.6425], ["H", "2i", 0.118, 0.3925, 0.0235], ["H", "2i", 0.1338, 0.088, 0.0188], ["H", "2i", 0.1795, 0.4194, 0.5419], ["H", "2i", 0.1522, 0.69, 0.4504], ["H", "2i", 0.27, 0.7528, 0.3193], ["H", "2i", 0.3466, 0.7709, 0.8591], ["H", "2i", 0.3824, 0.0203, 0.35], ["H", "2i", 0.3901, 0.7144, 0.442], ["H", "2i", 0.435, 0.2436, 0.0901], ["H", "2i", 0.4893, 0.9385, 0.829], ["P", "2i", 0.4894, 0.4403, 0.8417], ["Cl", "2i", 0.284, 0.7093, 0.105], ["Cl", "2i", 0.3535, 0.2707, 0.7659]], "relaxed_in": "r²SCAN+rVV10", "starting_structure": "a measured one from the Crystallography Open Database"}, "ground_state": {"method": "r²SCAN+rVV10", "program": "our DFT code", "energy_above_hull_meV_per_atom": 199, "magnetic_order": "none"}, "notes_on_the_results": {"notes": ["Part of C 2p lies far down, among the s bands, which pull its lower mark down to −11.6 eV, and can pull its centre too, which comes out at −5.28 eV, so neither is given as a value.", "Part of P 3p lies far down, among the s bands, which pull its lower mark down to −12.3 eV, and can pull its centre too, which comes out at −4.51 eV, so neither is given as a value.", "The remaining notes are on the crystal's structure and ground state.", "Its volume ends 8% smaller than in the measured structure from which it began. The calculation leaves out thermal and zero-point expansion."]}, "run_times": {"this_property": ["Our DFT code, r²SCAN+rVV10 single point with density of states (64 atoms, 36 k-points, 280-point k-mesh for the density of states): 1.8 min on 16 vCPUs (AMD EPYC)."]}}